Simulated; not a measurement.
{"formula": "Sc2MgPt4Ga", "space_group": "P4/mmm", "property": "relaxed structure and formation energy", "method": {"name": "r²SCAN", "program": "our DFT code", "known_error": "On alloys and other crystals with few anions or none in our tests, it missed measured formation enthalpies by 0.05 eV per atom and volumes by 1.5% on average. Its competing phases and elements may have used any of our builds. Put on one zero, their energies agreed within 0.13 meV per atom in nine of ten, but about one magnetic run in fifty ended in another state."}, "notes": ["DFT took every step of the relaxation. No distortion of lower symmetry was looked for, except any that an order of spins or orbitals brings, so the crystal may be unstable against one.", "The values with spin–orbit coupling rest on a further run, with no atom moved. All the others leave it out. In our tests on six compounds, our DFT code and VASP differed by 0.01 eV per atom on average in the coupling's effect on the formation energy.", "The hull is built from a list of measured and predicted phases of these elements, in the same method. Most of those were relaxed by a learned potential and then loosely by DFT, which in a few left the potential's cell as it was.", "In our tests the cohesive energies of 22 transition metals missed by 0.4 eV per atom on average, and a compound carries its elements' errors in proportion.", "The states at the Fermi level are averaged over about 0.1 eV.", "A label such as Sc1 counts that element's sites, in the structure's order.", "The formation energy is relative to hcp Sc (ferromagnetic in r²SCAN, unlike the real metal; the moments lower that metal by about 40 meV per Sc atom), hcp Mg, fcc Pt and α-Ga.", "Our list of phases has no other structure of this formula, so none was compared."], "caution": "Some of these results are doubtful; see the notes after them.", "values": {"formation_energy_eV_per_atom": -1.084, "energy_above_hull_meV_per_atom": 44, "cohesive_energy_eV_per_atom": 5.5, "band_gap_eV": 0.0, "states_at_fermi_level_per_eV_per_atom": 0.35, "unenhanced_sommerfeld_coefficient_mJ_per_K2_per_mol_of_atoms": 0.83, "density_g_per_cm3": 12.28, "volume_Å3_per_atom": 16.3, "magnetic_order": "none", "formation_energy_with_spin_orbit_eV_per_atom": -1.053, "band_gap_with_spin_orbit_eV": 0.0, "states_at_fermi_level_with_spin_orbit_per_eV_per_atom": 0.34, "dimensions_of_bonding": 3, "is_polar": false, "nearest_neighbours_Å": {"Pt–Ga": 2.77, "Sc–Pt": 2.77, "Mg–Pt": 2.78}, "neighbours": {"Sc1": "8 Pt at 2.77 Å and 2 Mg at 2.94 Å", "Sc2": "8 Pt at 2.78 Å and 2 Ga at 2.94 Å", "Mg": "8 Pt at 2.78 Å and 2 Sc at 2.94 Å", "Pt": "4 Sc (2 at 2.77 and 2 at 2.78 Å), 2 Ga at 2.77 Å, 2 Mg at 2.78 Å and 2 Pt at 2.91 and 2.97 Å", "Ga": "8 Pt at 2.77 Å and 2 Sc at 2.94 Å"}, "lowest_mixture_of_other_formulas": [{"formula": "ScMgPt2", "space_group": "P4/mmm", "share_of_atoms": 0.396, "formation_energy_eV_per_atom": -1.14, "structure_is_from": "OQMD"}, {"formula": "Sc4Pt7Ga6", "space_group": "Im-3m", "share_of_atoms": 0.354, "formation_energy_eV_per_atom": -1.093, "structure_is_from": "Alexandria"}, {"formula": "ScPt2", "space_group": "I4_1/amd", "share_of_atoms": 0.188, "formation_energy_eV_per_atom": -1.218, "structure_is_from": "Alexandria"}, {"formula": "ScMg5Pt6", "space_group": "Cmmm", "share_of_atoms": 0.062, "formation_energy_eV_per_atom": -0.988, "structure_is_from": "Alexandria"}], "energy_above_that_mixture_meV_per_atom": 44, "lower_form_from_a_second_start": {"space_group": "P4/mmm", "cell": {"a": 4.145, "c": 7.498}, "sites": [["Sc", "1a", 0, 0, 0], ["Sc", "1d", 0.5, 0.5, 0.5], ["Mg", "1b", 0, 0, 0.5], ["Pt", "4i", 0, 0.5, 0.244], ["Ga", "1c", 0.5, 0.5, 0]]}}, "structure": {"cell": {"a": 4.71, "c": 5.879}, "sites": [["Sc", "1a", 0, 0, 0], ["Sc", "1d", 0.5, 0.5, 0.5], ["Mg", "1b", 0, 0, 0.5], ["Pt", "4i", 0, 0.5, 0.2472], ["Ga", "1c", 0.5, 0.5, 0]], "relaxed_in": "r²SCAN", "before_relaxation": {"source": "a calculated one from the Open Quantum Materials Database", "space_group": "P4/mmm", "cell": {"a": 4.561, "c": 6.434}, "sites": [["Sc", "1a", 0, 0, 0], ["Sc", "1d", 0.5, 0.5, 0.5], ["Mg", "1b", 0, 0, 0.5], ["Pt", "4i", 0, 0.5, 0.2475], ["Ga", "1c", 0.5, 0.5, 0]]}}, "notes_on_the_results": {"notes": ["Started from a learned potential's guess instead, DFT relaxes the crystal into another form, with space group P4/mmm and 16.10 Å³ per atom, which is 6 meV per atom lower, and which the energy above the hull doesn't count.", "Neighbours in that form: Sc1 has 8 Pt at 2.76 Å and 4 Ga at 2.93 Å [cuboctahedron]. Sc2 has 8 Pt at 2.82 Å and 4 Mg at 2.93 Å [cuboctahedron]. Mg has 8 Pt at 2.82 Å and 4 Sc at 2.93 Å [cuboctahedron]. Pt has 4 Sc (2 at 2.76 and 2 at 2.82 Å), 2 Ga at 2.76 Å, 2 Mg at 2.82 Å and 4 Pt at 2.93 Å [cuboctahedron]. Ga has 8 Pt at 2.76 Å and 4 Sc at 2.93 Å [cuboctahedron].", "The other values and the later notes are of the crystal, and not of that form.", "No lower state came from starting with parallel or opposed spins."]}, "run_times": {"relaxation_and_ground_state": ["The learned potential PET-MAD, first guess at the structure, which DFT may not use (8 atoms): 15 s on 4 vCPUs (AMD EPYC).", "Our DFT code, r²SCAN single point, 14 runs: from 8 s (8 atoms, 294 k-points, light settings) to 26 s (16 atoms, 128 k-points, spin-polarised, light settings) on 4 vCPUs, summing to 3.2 min.", "Our DFT code, r²SCAN single point, 2 runs (16 atoms, 128 k-points, spin-polarised, light settings): 13 to 14 s each on 16 vCPUs (AMD EPYC).", "Our DFT code, r²SCAN relaxation, 4 runs (8 atoms): from 11 s (108 k-points, 4 steps) to 22 s (256 k-points, 8 steps) on 4 vCPUs, summing to 69 s.", "Our DFT code, r²SCAN relaxation (8 atoms, 720 k-points, 4 steps): 10 s on 16 vCPUs (AMD EPYC).", "Our DFT code, r²SCAN single point with band energies (8 atoms, 360 k-points, bands at 174 k-points): 25 s on 4 vCPUs (Intel Xeon).", "Our DFT code, r²SCAN single point with density of states (8 atoms, 180 k-points, 1,440-point k-mesh for the density of states): 17 s on 4 vCPUs (Intel Xeon).", "Our DFT code, r²SCAN+SOC single point with density of states (8 atoms, 180 k-points, 1,440-point k-mesh for the density of states): 19 s on 16 vCPUs (AMD EPYC).", "Together these used 36 vCPU-minutes."]}}